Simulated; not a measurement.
{"formula": "V6NiPd", "space_group": "Pm-3", "property": "altermagnetism and spin splitting", "method": {"name": "r²SCAN", "program": "dft", "known_error": "Its classing of a given order agreed with a second analysis for all 137 antiferromagnets in our tests, so it is as sure as the calculated order and structure."}, "notes": ["The remaining notes are on the crystal's structure and ground state.", "r²SCAN can give a metal moments that are too large, or that the real one lacks, and can choose the wrong order."], "values": {"is_altermagnet": false, "largest_spin_moment_within_a_sphere_μB": 0.69}, "structure": {"cell": {"a": 4.723}, "sites": [["V", "6f", 0.2448, 0, 0.5], ["Ni", "1a", 0, 0, 0], ["Pd", "1b", 0.5, 0.5, 0.5]], "relaxed_in": "r²SCAN", "starting_structure": "a calculated one from the Open Quantum Materials Database"}, "ground_state": {"method": "r²SCAN", "program": "dft", "energy_above_hull_meV_per_atom": 15, "magnetic_order": "antiferromagnetic"}, "notes_on_the_results": {"notes": ["In the calculated order, spins are opposed in all of the V–V pairs at 2.31 Å and in all at 2.41 Å. The real crystal's pattern can be another.", "It isn't an altermagnet, since an inversion takes one spin's atoms to the other's, which makes the two spins' bands the same at every k-point. None of the orders that were searched is one."]}}